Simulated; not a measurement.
{"formula": "Y5AlS4", "space_group": "I4/m", "property": "band gap", "method": {"name": "HSE06, without phonons or spin–orbit coupling", "program": "dft", "known_error": "In our tests HSE06 closed several narrow gaps, of up to 0.3 eV, and an optical one of 0.75 eV. A zero can also be false where the real crystal has a lower symmetry."}, "notes": ["The calculation keeps the crystal's symmetry, so it could miss a gap that needs orbitals or charges to order, or atoms to pair."], "structure": {"cell": {"a": 8.93, "c": 5.628}, "sites": [["Y", "2a", 0, 0, 0], ["Y", "8h", 0.1968, 0.399, 0], ["Al", "2b", 0, 0, 0.5], ["S", "8h", 0.1003, 0.697, 0]], "relaxed_in": "r²SCAN", "starting_structure": "a calculated one from the Alexandria database"}, "values": {"band_gap_eV": 0.0}, "ground_state": {"method": "r²SCAN", "program": "dft", "energy_above_hull_meV_per_atom": 34, "band_gap_eV": 0.0, "magnetic_order": "none"}, "run_times": {"this_property": ["HSE06 single point with band energies (10 atoms, 81 k-points, bands at 6 k-points): 3.2 min on 16 vCPUs (Intel Xeon)."]}}